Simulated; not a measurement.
{"formula": "Er(ClO4)3·H2O", "space_group": "P-1", "property": "band gap under pressure", "method": {"name": "r²SCAN, from cells of slightly less and more volume with the shape and atoms relaxed, at 0 K", "program": "our DFT code", "known_error": "In our tests of r²SCAN on nine mostly stiff crystals without moments, the gap's dE/d ln V was on average 1.0 eV from the measured one and its dE/dP 7 meV per GPa, though a soft crystal's error per GPa can be many times that; none of those tests used our PAW files with 4f in the core."}, "notes": ["With 4f held in the core, the band edges are those of the other electrons, and the real crystal may have a 4f level between them.", "The remaining notes are on the crystal's structure and ground state.", "Er is calculated as trivalent, with its 4f electrons held in the core, so their moment and levels are left out. Its PAW file is pslibrary's, regenerated with an added f projector that was set by agreement with VASP.", "The gap in r²SCAN is usually too narrow, but the 4f levels that are left out, above all Pr's and Tb's, can really lie inside a wide gap, and make the real one narrower still."], "caution": "Some of these results are doubtful; see the notes after them.", "structure": {"cell": {"a": 6.668, "b": 8.047, "c": 9.441, "alpha": 76.76, "beta": 75.51, "gamma": 78.6}, "sites": [["Er", "2i", 0.1408, 0.1816, 0.1864], ["H", "2i", 0.1988, 0.4762, 0.301], ["H", "2i", 0.3321, 0.3135, 0.3772], ["Cl", "2i", 0.2086, 0.4114, 0.8044], ["Cl", "2i", 0.2793, 0.8336, 0.4866], ["Cl", "2i", 0.2953, 0.8208, 0.985], ["O", "2i", 0.0636, 0.5596, 0.8542], ["O", "2i", 0.1074, 0.3272, 0.7311], ["O", "2i", 0.1101, 0.8771, 0.9221], ["O", "2i", 0.1686, 0.8567, 0.6375], ["O", "2i", 0.201, 0.7057, 0.4433], ["O", "2i", 0.23, 0.3518, 0.3145], ["O", "2i", 0.2561, 0.2932, 0.9402], ["O", "2i", 0.2743, 0.9199, 0.1007], ["O", "2i", 0.2387, 1.0012, 0.3885], ["O", "2i", 0.3167, 0.6423, 0.0469], ["O", "2i", 0.397, 0.4668, 0.7154], ["O", "2i", 0.4984, 0.7965, 0.4825], ["O", "2i", 0.4739, 0.8631, 0.8667]], "relaxed_in": "r²SCAN", "starting_structure": "a calculated one from the Materials Project"}, "values": {"gap_slope_with_pressure_meV_per_GPa": null, "gap_slope_with_log_volume_eV": null, "least_direct_gap_slope_with_log_volume_eV": -1.68, "hydrostatic_bulk_modulus_GPa": 20.4}, "ground_state": {"method": "r²SCAN", "program": "our DFT code", "energy_above_hull_meV_per_atom": 96, "band_gap_eV": 6.37, "magnetic_order_without_4f_moments": "none"}, "notes_on_the_results": {"notes": ["With 2% less and more volume (steps of 0.02 in ln V), and the shape and atoms relaxed, the pressure changes by +0.46 and −0.36 GPa, which is a bulk modulus of 20.4 GPa. Each 1% of volume changes a by 0.17%, b by 0.62% and c by 0.40%, and the angles too.", "The r²SCAN gap changes by +23 meV when squeezed and by −31 meV when stretched. Those make no single slope, as the top of the valence bands moves to another k-point when stretched. The squeezed side alone gives a dE/d ln V of −1.15 eV and the stretched side −1.55, and neither counts as a result.", "The least direct gap changes by +30 meV when squeezed and by −37 meV when stretched, so its dE/d ln V is −1.68 eV and its dE/dP is 82.1 meV per GPa."]}, "run_times": {"this_property": ["Our DFT code, r²SCAN relaxation in a fixed cell, 11 runs (38 atoms, 96 k-points): from 70 s (6 steps) to 2.1 min (8 steps) on 16 vCPUs (Intel Xeon), summing to 19 min.", "Our DFT code, r²SCAN single point with band energies, 3 runs (38 atoms, 24 k-points, bands at 83 k-points): 14 to 36 s each on 16 vCPUs, summing to 73 s.", "Together these used 5.3 vCPU-hours."]}}